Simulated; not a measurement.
{"molecule": "Fe(CO)3(PF3)", "what": "The cross section and rate for the ionisation of tricarbonyl(trifluorophosphine)iron by electrons, with its polarisability, in the gas", "formula": "C3F3FeO3P", "ligands": {"CO": "carbonyl", "PF3": "trifluorophosphine"}, "about": "Each species is calculated as one molecule in vacuum, in its lowest form found. Molecules are chosen to fill series, and some have never been made.", "series": ["The ions of M(CO)3(PF3), in the gas", "The ions of Fe(CO)3L (L neutral), in the gas", "The ions of Fe(CO)ₙ(PF3), in the gas"], "method": {"structure": "The lowest form found of the neutral, a triplet, from starts that the learned potential OrbMol-v2 proposed. It was relaxed in ωB97X-D3(BJ), in PySCF.", "cross_section": "The binary-encounter-Bethe (BEB) model of Kim and Rudd (Phys. Rev. A 50, 3954), a formula with no fitted constant, on the binding and kinetic energies of Hartree–Fock orbitals from PySCF 2.15.1. Those are in def2-TZVP. The level with the largest share (37%) of the orbital that ωB97X-D3(BJ)'s ion lacks is moved to ωB97M-V's vertical ionisation energy, as is any that lies above that, and the others keep Hartree–Fock's energies, which are often too deep. The rates depend strongly on those levels, so they're rougher than the peak. It's the total over all the ions that a collision gives, but leaves out excitation followed by autoionisation. Orbitals of like energies are listed together. Atoms beyond Ne have that basis uncontracted, and SBKJC core potentials, after Huo and Kim (Chem. Phys. Lett. 319, 576). Ionisation from those cores is left out.", "on_G₀W₀'s_levels": "The same sum, on ωB97X-D3(BJ)'s orbitals in that basis, with their binding energies from PySCF's G₀W₀ (density-fitted, by analytic continuation), and with no level moved. Each estimates a band of the photoelectron spectrum, without spin–orbit coupling, though beyond about 20 eV a real band often breaks up into satellites. Levels that DFT puts deeper than 40 eV only keep DFT's energies, and are marked so. A level's make-up is Löwdin's, in the free atoms' orbitals. Each spin has levels of its own, which only roughly stand for the ion's multiplets.", "dipole_and_polarisability": "ωB97M-V without its VV10 term, in PySCF, with all electrons in x2c-TZVPPall and diffuse functions. The polarisability is the electronic part alone, from the dipole in small static fields."}, "checks_against_measurements": ["On 1 measured peak cross section of a transition metal's compound, BEB on Hartree–Fock's levels is off by 0.30 Å² (2.0%), but that is too few to judge. BEB on G₀W₀'s levels is off by 9.7%.", "The rates, and the cross sections away from the peak, aren't checked.", "On 23 measured first photoelectron bands of transition metals' compounds (mostly closed shells), G₀W₀ is off by a mean of 0.25 eV (2.6%) and at most 0.7 eV, which passes the limit of 5% that was set beforehand. Their deeper levels aren't checked.", "On 16 measured polarisabilities (of hydrides, halides, three metallocenes and OsO4), ωB97M-V is off by a mean of 0.31 Å³ (3.6%), which passes the limit of 6% that was set beforehand, as do its trends. It had no case like this one, so this counts as unchecked."], "doubts": ["Some of these results are doubtful; see the notes after them."], "vertical_ionisation_energy_eV": {"ωB97M-V": 8.05, "PBE0-D3(BJ)": 8.36, "r²SCAN-D4": 8.55, "B2GP-PLYP-D3(BJ)": 8.76}, "Hartree–Fock_orbitals_[binding_eV,kinetic_eV,electrons]": [[7.7, 60.5, 2, "moved to the ionisation energy"], [10.2, 118.0, 1], [11.7, 79.5, 1, "moved to the ionisation energy"], [13.0, 107.5, 1], [14.6, 50.9, 1], [15.4, 108.7, 1], [16.4, 97.7, 2], [16.8, 59.5, 1], [17.4, 54.3, 3], [17.4, 60.7, 1], [17.5, 78.5, 2], [17.9, 53.9, 2], [17.9, 101.4, 2], [18.2, 90.5, 2], [18.4, 56.6, 2], [18.6, 98.2, 3], [18.7, 69.6, 2], [18.7, 85.6, 1], [19.0, 127.0, 1], [19.4, 55.5, 1], [19.5, 116.6, 1], [19.8, 81.8, 4], [20.4, 104.7, 1], [21.3, 71.8, 3], [21.8, 73.6, 6], [22.7, 68.9, 2], [23.1, 61.4, 1], [25.3, 61.0, 2], [41.0, 77.8, 4], [41.8, 78.0, 2], [44.6, 104.7, 4], [46.1, 92.7, 2], [69.5, 102.1, 3], [80.9, 105.5, 3], [110.9, 55.8, 1], [120.5, 56.9, 1], [309.6, 436.1, 6], [562.3, 794.4, 6], [716.8, 1013.4, 6]], "BEB_cross_section_Å²": {"10 eV": 0.394, "12 eV": 0.832, "15 eV": 1.43, "20 eV": 2.88, "30 eV": 7.31, "50 eV": 12.3, "70 eV": 14.3, "100 eV": 15.2, "200 eV": 13.8, "500 eV": 9.11, "1000 eV": 5.8}, "its_peak": {"eV": 108, "Å²": 15.3}, "BEB_rate_coefficient_for_Maxwellian_electrons_m³_per_s": {"kT = 2 eV": {"value": 4.3e-16, "with_the_methods'_highest_and_lowest_ionisation_energies": [2.8e-16, 4.3e-16]}, "kT = 3 eV": {"value": 2.5e-15, "with_the_methods'_highest_and_lowest_ionisation_energies": [1.8e-15, 2.5e-15]}, "kT = 5 eV": {"value": 1.4e-14, "with_the_methods'_highest_and_lowest_ionisation_energies": [1.2e-14, 1.4e-14]}, "kT = 10 eV": {"value": 7.5e-14, "with_the_methods'_highest_and_lowest_ionisation_energies": [7e-14, 7.5e-14]}}, "on_G₀W₀'s_levels": {"G₀W₀_levels_[binding_eV,kinetic_eV,electrons,make-up]": [[8.1, 110.4, 1, "42% Fe 3d"], [8.3, 136.6, 2, "74% Fe 3d"], [8.4, 130.5, 2, "64% Fe 3d"], [9.2, 141.5, 1, "72% Fe 3d"], [9.4, 154.8, 2, "84% Fe 3d"], [12.7, 61.8, 1, "33% F 2p, 22% P 3s"], [13.1, 93.1, 1, "36% Fe 3d, 31% F 2p"], [15.0, 64.0, 2, "31% C 2s, 23% C 2p"], [15.1, 67.9, 1, "30% F 2p, 26% C 2s"], [15.3, 75.6, 1, "24% O 2p, 20% Fe 3d"], [15.7, 88.4, 3, "85% F 2p"], [16.0, 56.2, 5, "60% O 2p, 28% C 2p"], [16.1, 83.1, 3, "79% F 2p"], [16.4, 55.9, 8, "58% O 2p, 28% C 2p"], [16.7, 64.8, 1, "31% O 2p"], [17.3, 79.7, 4, "91% F 2p"], [18.5, 63.7, 2, "60% F 2p"], [19.2, 70.8, 4, "50% O 2p"], [19.3, 75.8, 4, "78% F 2p"], [19.6, 60.4, 2, "31% O 2p, 26% C 2s"], [22.5, 61.5, 2, "55% F 2p, 25% P 3s"], [35.2, 79.0, 6, "57% O 2s"], [38.2, 105.4, 4, "88% F 2s"], [39.7, 90.2, 2, "75% F 2s"], [62.3, 102.9, 3, "99% Fe 3p", "DFT's"], [64.6, 103.8, 3, "99% Fe 3p", "DFT's"], [97.6, 55.9, 1, "96% Fe 3s", "DFT's"], [99.8, 56.2, 1, "96% Fe 3s", "DFT's"], [283.3, 435.4, 6, "99% C 1s", "DFT's"], [525.6, 793.7, 6, "100% O 1s", "DFT's"], [675.0, 1012.8, 6, "100% F 1s", "DFT's"]], "BEB_cross_section_Å²": {"10 eV": 0.354, "12 eV": 0.869, "15 eV": 1.64, "20 eV": 4.28, "30 eV": 9.9, "50 eV": 15.7, "70 eV": 17.9, "100 eV": 18.8, "200 eV": 16.9, "500 eV": 11.0, "1000 eV": 6.98}, "its_peak": {"eV": 104, "Å²": 18.8}, "BEB_rate_coefficient_for_Maxwellian_electrons_m³_per_s": {"kT = 2 eV": 4.4e-16, "kT = 3 eV": 2.9e-15, "kT = 5 eV": 1.8e-14, "kT = 10 eV": 1e-13}, "agreement": "Its first level, at 8.15 eV, is 1% above ωB97M-V's vertical ionisation energy. Its peak is 23% above that on Hartree–Fock's levels, and its rate at kT = 3 eV is 18% above theirs."}, "in_ωB97M-V": {"dipole_moment_D": 1.55, "mean_polarisability_Å³": 15.4}, "atoms_in_ωB97X-D3(BJ)_Å": "Fe 0.000 0.000 0.000; C -1.227 0.763 1.180; O -2.001 1.158 1.910; C 0.740 -1.282 1.086; O 1.193 -2.082 1.758; C 1.323 0.146 -1.307; O 2.119 0.161 -2.115; F -0.706 -2.573 -1.755; P -1.306 -1.321 -1.024; F -2.431 -2.068 -0.226; F -2.202 -0.804 -2.206", "notes_on_the_results": {"doubts": ["ωB97M-V lies 0.31 eV outside the other functionals' range for the vertical ionisation energy, so the main value is unsure. In smaller compounds of transition metals where it did so, CCSD(T) usually lay towards the others.", "The methods disagree on the spin of Fe(CO)3(PF3): the singlet is lower in B2GP-PLYP-D3(BJ), by up to 0.17 eV. The relaxed Fe(CO)3(PF3) is taken as the triplet in every method.", "In the reference determinant of B2GP-PLYP-D3(BJ), Fe(CO)3(PF3) is a mixture of spins (⟨S²⟩ is 2.34, against 2.00 for a pure triplet), which makes B2GP-PLYP-D3(BJ) less sure."]}, "run_times": ["ωB97X-D3(BJ) relaxations of a neutral species, with its vibrations, and its single points in four functionals and with spin–orbit coupling, and its ions at that structure, its Hartree–Fock orbitals and its dipole in small fields, in PySCF (11 atoms): 3,921 s on 8 vCPUs (AMD EPYC).", "ωB97X-D3(BJ) single points of a neutral and its cation, with the neutral's Hartree–Fock orbitals and G0W0 levels, in PySCF (11 atoms): 813 s on 8 vCPUs (Intel Xeon)."]}